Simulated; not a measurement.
{"formula": "LaRu2Ga2", "space_group": "I4/mmm", "property": "relaxed structure and formation energy", "method": {"name": "r²SCAN", "program": "dft", "known_error": "On alloys and other crystals with few anions or none in our tests, it missed measured formation enthalpies by 0.05 eV per atom and volumes by 1.5% on average. Its competing phases and elements may have used any of our builds. Put on one zero, their energies agreed within 0.13 meV per atom in nine of ten, but about one magnetic run in fifty ended in another state."}, "notes": ["A learned potential took the relaxation's first steps, and DFT finished it. No distortion of lower symmetry was looked for, except any that an order of spins or orbitals brings, so the crystal may be unstable against one.", "The hull is built from a list of measured and predicted phases of these elements, in the same method. Most of those were relaxed by a learned potential and then loosely by DFT, which in a few left the potential's cell as it was.", "In our tests the cohesive energies of 22 transition metals missed by 0.4 eV per atom on average, and a compound carries its elements' errors in proportion.", "The states at the Fermi level are averaged over about 0.1 eV.", "The formation energy is relative to double hcp La, hcp Ru and α-Ga.", "Our list of phases has no other structure of this formula, so none was compared."], "structure": {"cell": {"a": 4.463, "c": 9.449}, "sites": [["La", "2a", 0, 0, 0], ["Ru", "4d", 0, 0.5, 0.25], ["Ga", "4e", 0, 0, 0.361]], "relaxed_in": "r²SCAN", "before_relaxation": {"source": "a calculated one from the Open Quantum Materials Database", "space_group": "I4/mmm", "cell": {"a": 4.493, "c": 9.466}, "sites": [["La", "2a", 0, 0, 0], ["Ru", "4d", 0, 0.5, 0.25], ["Ga", "4e", 0, 0, 0.3618]]}}, "values": {"formation_energy_eV_per_atom": -0.481, "energy_above_hull_meV_per_atom": 33, "cohesive_energy_eV_per_atom": 4.92, "band_gap_eV": 0.0, "states_at_fermi_level_per_eV_per_atom": 0.68, "unenhanced_sommerfeld_coefficient_mJ_per_K2_per_mol_of_atoms": 1.61, "density_g_per_cm3": 8.48, "volume_Å3_per_atom": 18.83, "magnetic_order": "none", "dimensions_of_bonding": 3, "is_polar": false, "nearest_neighbours_Å": {"Ru–Ga": 2.47, "La–Ru": 3.25}, "neighbours": {"La": "8 Ru at 3.25 Å and 10 Ga (2 at 3.41 and 8 at 3.42 Å)", "Ru": "4 Ga at 2.47 Å, 4 Ru at 3.16 Å and 4 La at 3.25 Å", "Ga": "4 Ru at 2.47 Å, 1 Ga at 2.63 Å and 5 La (1 at 3.41 and 4 at 3.42 Å)"}, "lowest_mixture_of_other_formulas": [{"formula": "LaRuGa2", "space_group": "Pnma", "share_of_atoms": 0.8, "formation_energy_eV_per_atom": -0.643, "structure_is_from": "OQMD"}, {"formula": "Ru", "share_of_atoms": 0.2}], "energy_above_that_mixture_meV_per_atom": 33}, "notes_on_the_results": {"notes": ["No lower state came from starting with parallel or opposed spins."]}, "run_times": {"relaxation_and_ground_state": ["The learned potential PET-MAD, first guess at the structure, which DFT may not use (5 atoms): 12 s on 4 vCPUs (AMD EPYC).", "r²SCAN single point, 13 runs: from 5 s (5 atoms, 392 k-points, light settings) to 14 s (10 atoms, 216 k-points, spin-polarised, light settings) on 4 vCPUs (AMD EPYC), summing to 2.0 min.", "r²SCAN relaxation (5 atoms, 400 k-points, 5 steps): 12 s on 4 vCPUs (AMD EPYC).", "r²SCAN single point with band energies (5 atoms, 600 k-points, bands at 210 k-points): 12 s on 4 vCPUs (AMD EPYC).", "Together these used 10 vCPU-minutes."]}}